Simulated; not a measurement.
{"series": "C between two crystals of MoSi2(110)", "what_changes": "its amount", "about": "These values are gathered from the members' own records, and the series may have further members that aren't given here. A pair of members is compared in the methods that have both. The methods disagree on it if two put it in opposite orders, each by more than any stated margin, and it's otherwise too close to tell if one is within that margin. Signs are counted likewise. A percentage is null where the mean size is within the margin. Agreement between methods doesn't show that they're right.", "quantities": [{"quantity": "the specific resistance at 300 K, in fΩ m²", "methods_and_checks": ["Landauer transmission at zero bias between perfect leads, by plane-wave DFT, with every method on one structure. The value is 1/G − (1/G₁ + 1/G₂)/2, where G₁ and G₂ are the ballistic conductances of the two leads alone. A join with foreign atoms is in the lowest form that was found with the conductors' faces free to rearrange, and not as a process would leave it. Leads of one conductor are aligned or twinned, so their clean join has no ordinary grain boundary and little or no resistance, whereas two conductors' has its own. Its values can differ twofold between nearly tied forms, or between repeats. This method missed its lab check. On sharp joins of 27 pairs of elemental metals, the main method differed from the resistances measured in cold, mostly sputtered multilayers by a factor of 1.8 on average, with 16 too high, and several off by over threefold. A magnet counted by a quarter of the sum of its two spins' resistances. Without the 4 pairs that mix most in those samples the mean factor was 1.6. Where two pairs' measurements differ by over 75%, it ordered them rightly 83% of the time. Through a layer of h-BN it was many orders of magnitude under the one measurement, whose transferred sheet may not have been in clean contact. We found no usable measurement for a conducting liner, a residue or a compound's join."], "members": [{"member": "about 3 C atoms per nm²", "note": "It has 2.8 per nm². From the bottom up, the repeat's layers of atoms around the C are 8 Si + 4 Mo / 8 Si + 4 Mo / 2 C / 8 Si + 4 Mo / 8 Si + 4 Mo, with 2.3, 1.2, 1.2 and 2.3 Å between their mean heights. Those foreign atoms have 1 bond to each other. The plane there that the fewest bonds between the leads' atoms cross has 75% as many as in the lower crystal, counting a bond as fading from 2.68 to 3.0 Å. In r²SCAN, PBEsol and LAK: a crystal has few channels. Other forms, in r²SCAN: 21.3 (0.14 J/m² higher).", "r²SCAN": 3.89, "PBEsol": 3.41, "LAK": 4.84}, {"member": "about 7.5 C atoms per nm²", "note": "It has 7.1 per nm². From the bottom up, the repeat's layers of atoms around the C are 8 Si + 4 Mo / 8 Si + 4 Mo / 2 C / 6 Si + 3 C + 3 Mo (over 0.8 Å) / 8 Si + 4 Mo / 8 Si + 4 Mo, with 2.3, 1.5, 0.8, 2.2 and 2.3 Å between their mean heights. Those foreign atoms have 4 bonds to each other. The plane there that the fewest bonds between the leads' atoms cross has 74% as many as in the lower crystal, counting a bond as fading from 2.68 to 3.0 Å. In r²SCAN, PBEsol and LAK: a crystal has few channels. Other forms, in r²SCAN: 7.17 (0.02 J/m² higher) and 11 (0.10 J/m² higher).", "r²SCAN": 7.93, "PBEsol": 7.37, "LAK": 9.13}, {"member": "about 12 C atoms per nm²", "note": "It has 11.3 per nm². From the bottom up, the repeat's layers of atoms around the C are 8 Si + 4 Mo / 8 Si + 4 Mo / 8 C + 6 Si + 3 Mo (over 1.8 Å) / 8 Si + 4 Mo / 8 Si + 4 Mo, with 2.3, 2.4, 2.3 and 2.3 Å between their mean heights. Those foreign atoms have 7 bonds to each other. The plane there that the fewest bonds between the leads' atoms cross has 62% as many as in the lower crystal, counting a bond as fading from 2.68 to 3.0 Å. In r²SCAN, PBEsol and LAK: a crystal has few channels. ", "r²SCAN": 7.68, "PBEsol": 6.73, "LAK": 9.77}], "agreement": {"margin": 0.02, "all methods": {"on_each_member's_sign": {"agree": 3, "disagree": 0}, "on_each_pair's_order": {"agree": 2, "disagree": 1}}, "PBEsol against r²SCAN": {"on_each_member's_sign": {"agree": 3, "disagree": 0}, "on_each_pair's_order": {"agree": 3, "disagree": 0}, "mean_difference": -0.663, "mean_absolute_difference_as_percent_of_the_mean_size": 10.2, "mean_absolute_difference_in_changes_between_members_as_percent_of_their_mean_size": 11.6}, "LAK against r²SCAN": {"on_each_member's_sign": {"agree": 3, "disagree": 0}, "on_each_pair's_order": {"agree": 2, "disagree": 1}, "mean_difference": 1.41, "mean_absolute_difference_as_percent_of_the_mean_size": 21.7, "mean_absolute_difference_in_changes_between_members_as_percent_of_their_mean_size": 28.2}}}, {"quantity": "the least work of separation that was found, with the foreign atoms free to take either face, in J/m²", "methods_and_checks": ["Plane-wave DFT, at 0 K, with the other methods as single points. A join with foreign atoms is in the lowest form that was found with the conductors' faces free to rearrange, and not as a process would leave it. Leads of one conductor are aligned or twinned, so their clean join has no ordinary grain boundary and little or no resistance, whereas two conductors' has its own. Its values can differ twofold between nearly tied forms, or between repeats. The work of separation is the least that was found for a cut at the join, with the foreign atoms free to take any place on either face, so a fast crack may need more. The leads' atoms only relax after each such move, though that can rebuild a face. None comes from or goes to the bulk on parting, so the faces keep any vacancies of the join. Works of adhesion missed our lab check, on 12 similar pairs, nearly all with Cu. Clean cells at 0 K differed from the measurements, most of which were made hot, by 99% of their size on average (10 too high)."], "members": [{"member": "about 3 C atoms per nm²", "note": "It has 2.8 per nm². From the bottom up, the repeat's layers of atoms around the C are 8 Si + 4 Mo / 8 Si + 4 Mo / 2 C / 8 Si + 4 Mo / 8 Si + 4 Mo, with 2.3, 1.2, 1.2 and 2.3 Å between their mean heights. Those foreign atoms have 1 bond to each other. The plane there that the fewest bonds between the leads' atoms cross has 75% as many as in the lower crystal, counting a bond as fading from 2.68 to 3.0 Å.", "r²SCAN": 3.21, "PBEsol": 3.67, "RPBE": 2.82}, {"member": "about 7.5 C atoms per nm²", "note": "It has 7.1 per nm². From the bottom up, the repeat's layers of atoms around the C are 8 Si + 4 Mo / 8 Si + 4 Mo / 2 C / 6 Si + 3 C + 3 Mo (over 0.8 Å) / 8 Si + 4 Mo / 8 Si + 4 Mo, with 2.3, 1.5, 0.8, 2.2 and 2.3 Å between their mean heights. Those foreign atoms have 4 bonds to each other. The plane there that the fewest bonds between the leads' atoms cross has 74% as many as in the lower crystal, counting a bond as fading from 2.68 to 3.0 Å.", "r²SCAN": 3.1, "PBEsol": 3.52, "RPBE": 2.64}, {"member": "about 12 C atoms per nm²", "note": "It has 11.3 per nm². From the bottom up, the repeat's layers of atoms around the C are 8 Si + 4 Mo / 8 Si + 4 Mo / 8 C + 6 Si + 3 Mo (over 1.8 Å) / 8 Si + 4 Mo / 8 Si + 4 Mo, with 2.3, 2.4, 2.3 and 2.3 Å between their mean heights. Those foreign atoms have 7 bonds to each other. The plane there that the fewest bonds between the leads' atoms cross has 62% as many as in the lower crystal, counting a bond as fading from 2.68 to 3.0 Å. On parting, 2 Si of the leads moved by over 1 Å (up to 2.6), and the work includes whatever that rebuilding gains.", "r²SCAN": 2.66, "PBEsol": 3.19, "RPBE": 2.22}], "agreement": {"margin": 0.05, "all methods": {"on_each_member's_sign": {"agree": 3, "disagree": 0}, "on_each_pair's_order": {"agree": 3, "disagree": 0}}, "PBEsol against r²SCAN": {"on_each_member's_sign": {"agree": 3, "disagree": 0}, "on_each_pair's_order": {"agree": 3, "disagree": 0}, "mean_difference": 0.47, "mean_absolute_difference_as_percent_of_the_mean_size": 15.7, "mean_absolute_difference_in_changes_between_members_as_percent_of_their_mean_size": 20.0}, "RPBE against r²SCAN": {"on_each_member's_sign": {"agree": 3, "disagree": 0}, "on_each_pair's_order": {"agree": 3, "disagree": 0}, "mean_difference": -0.43, "mean_absolute_difference_as_percent_of_the_mean_size": 14.4, "mean_absolute_difference_in_changes_between_members_as_percent_of_their_mean_size": 12.7}}}]}